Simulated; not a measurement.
{"formula": "ZnNbO3F", "space_group": "C2/m", "property": "phonon spectrum", "method": {"name": "harmonic phonons by finite displacements in r²SCAN", "program": "The DFT code for the forces and phonopy 4.13 for the interpolation, with our own scripts for the force constants and sums", "known_error": "In our tests of r²SCAN on insulators without moments, the highest optical frequency at Γ, without any longitudinal shift, was typically 1.3% from the measured one (91 crystals) and the entropy at 298 K 1.2% (62), with nine in ten within about 6 and 4%, but one soft polar mode was 30% too low."}, "notes": ["The force constants are from frozen waves at 6 distinct wavevectors, on a superlattice that is at least 7 Å across.", "The LO–TO splitting is from Born charges and ε∞ found by perturbation theory with r²SCAN.", "The optical frequencies at Γ are without the shift of the longitudinal modes.", "The sums over the modes are given whether or not the crystal survives to each temperature, and leave out anharmonicity and thermal expansion.", "An instability between the calculated wavevectors could be missed, as could a weak one to a uniform strain.", "The Debye temperature is that of a Debye spectrum with the same mean frequency, and can lie far from the usual one, which rests on the sound waves.", "The dispersion's lines are in the reciprocal axes of the conventional cell, and run from Γ up to the wave that doubles the primitive cell. A point with * is interpolated, which is least sure for the lowest branches, and can make a real mode imaginary. At ζ = 0 the longitudinal modes have their shift for that direction. On a superlattice under 10 Å across, a low mode with * can be off by half or more, as one was in our test of HfVGe. Here the interpolation may well make the lowest modes too soft.", "Wavevectors q are in the reciprocal axes of the conventional cell.", "The remaining notes are on the crystal's structure and ground state.", "In a wide-gap oxide of Ti, V, Nb, Ta, Mo or W, the gap in r²SCAN is typically 0 to 15% below the measured edge of absorption, by our tests."], "caution": "Some of these results are doubtful; see the notes after them.", "structure": {"cell": {"a": 13.351, "b": 3.801, "c": 6.634, "beta": 107.28}, "sites": [["Zn", "4i", 0.0891, 0, 0.203], ["Nb", "4i", 0.1824, 0, 0.7856], ["O", "4i", 0.0661, 0, 0.8831], ["O", "4i", 0.1286, 0, 0.5078], ["O", "4i", 0.2748, 0, 0.1481], ["F", "4i", 0.3467, 0, 0.7843]], "relaxed_in": "r²SCAN", "starting_structure": "a calculated one from the Open Quantum Materials Database"}, "values": {"has_imaginary_modes": false, "highest_frequency_cm-1": 1015, "optical_frequencies_at_gamma_cm-1": [96, 104, 119, 119, 135, 148, 174, 200, 220, 223, 225, 228, 230, 248, 249, 267, 300, 301, 310, 358, 361, 365, 369, 403, 427, 466, 471, 519, 617, 730, 806, 929, 951], "highest_longitudinal_frequency_at_gamma_cm-1": 1015, "frequencies_at_zone_boundary_cm-1": {"q = (1, 0, 0)": [24, 64, 77, 96, 116, 136, 139, 141, 145, 165, 210, 218, 218, 225, 230, 231, 241, 255, 267, 286, 317, 317, 355, 360, 363, 376, 405, 426, 482, 519, 520, 617, 791, 812, 953, 954], "q = (0, 0, 1/2)": [47, 55, 89, 109, 112, 114, 138, 160, 169, 192, 195, 208, 208, 215, 220, 222, 244, 248, 252, 285, 327, 330, 352, 361, 365, 367, 386, 456, 475, 498, 520, 616, 737, 844, 936, 1013], "q = (1, 0, 1/2)": [65, 86, 92, 107, 111, 123, 138, 139, 167, 185, 188, 200, 212, 226, 228, 243, 246, 254, 263, 284, 321, 330, 346, 360, 362, 375, 424, 434, 468, 496, 520, 616, 702, 874, 948, 980], "q = (1/2, 1/2, 0)": [79, 91, 103, 132, 135, 144, 157, 162, 173, 190, 195, 215, 221, 231, 266, 272, 277, 287, 298, 312, 313, 322, 363, 367, 372, 375, 377, 389, 467, 477, 639, 739, 784, 802, 932, 937], "q = (1/2, 1/2, 1/2)": [96, 98, 107, 130, 136, 148, 155, 171, 178, 183, 189, 214, 221, 221, 246, 256, 276, 280, 303, 305, 321, 339, 359, 369, 372, 375, 389, 397, 457, 471, 642, 702, 769, 843, 937, 940]}, "dispersion_cm-1": {"(ζ, 0, 0)": {"ζ = 0": [0, 0, 0, 96, 104, 119, 119, 135, 148, 200, 203, 220, 223, 228, 230, 241, 248, 249, 267, 301, 301, 310, 358, 361, 365, 376, 403, 453, 471, 515, 519, 617, 797, 806, 951, 951], "ζ = 1/2*": [16, 33, 75, 96, 103, 117, 130, 137, 146, 189, 207, 219, 226, 227, 229, 230, 246, 252, 264, 293, 309, 315, 357, 361, 364, 376, 404, 438, 478, 518, 519, 617, 794, 810, 952, 953], "ζ = 1": [24, 64, 77, 96, 116, 136, 139, 141, 145, 165, 210, 218, 218, 225, 230, 231, 241, 255, 267, 286, 317, 317, 355, 360, 363, 376, 405, 426, 482, 519, 520, 617, 791, 812, 953, 954]}, "(0, ζ, 0)": {"ζ = 0": [0, 0, 0, 96, 104, 119, 119, 135, 148, 174, 200, 220, 223, 225, 229, 230, 249, 267, 296, 300, 301, 310, 358, 361, 369, 398, 403, 427, 466, 471, 617, 730, 770, 806, 929, 951], "ζ = 1/2*": [76, 90, 108, 126, 140, 142, 155, 163, 184, 188, 195, 209, 219, 231, 266, 271, 274, 292, 305, 305, 316, 320, 362, 368, 370, 373, 379, 390, 467, 478, 640, 737, 785, 802, 932, 937], "ζ = 1": [24, 64, 77, 96, 116, 136, 139, 141, 145, 165, 210, 218, 218, 225, 230, 231, 241, 255, 267, 286, 317, 317, 355, 360, 363, 376, 405, 426, 482, 519, 520, 617, 791, 812, 953, 954]}, "(0, 0, ζ)": {"ζ = 0": [0, 0, 0, 96, 104, 119, 119, 135, 148, 177, 216, 220, 223, 228, 230, 230, 248, 249, 284, 301, 304, 310, 358, 361, 365, 371, 403, 463, 471, 491, 519, 617, 751, 806, 951, 1015], "ζ = 1/4*": [31, 36, 90, 93, 114, 117, 127, 136, 137, 188, 206, 213, 218, 220, 223, 239, 250, 251, 271, 285, 316, 318, 354, 361, 365, 370, 396, 460, 473, 494, 519, 616, 742, 827, 944, 1015], "ζ = 1/2": [47, 55, 89, 109, 112, 114, 138, 160, 169, 192, 195, 208, 208, 215, 220, 222, 244, 248, 252, 285, 327, 330, 352, 361, 365, 367, 386, 456, 475, 498, 520, 616, 737, 844, 936, 1013]}}, "density_of_states": {"bin_width_cm-1": 100, "percent_of_modes": [6, 24, 23, 21, 8, 1, 4, 4, 3, 5, 0]}, "mean_frequency_cm-1": 343, "mean_frequency_by_element_cm-1": {"Zn": 183, "Nb": 272, "O": 439, "F": 290}, "debye_temperature_of_the_mean_frequency_K": 659, "widest_gap_cm-1": 49, "branch_groups": [{"branches": 34, "range_cm-1": [0, 876], "kinetic_energy_percent": {"O": 48, "F": 18, "Zn": 18, "Nb": 17}}, {"branches": 2, "range_cm-1": [925, 1015], "kinetic_energy_percent": {"O": 91}}], "zero_point_energy_meV_per_atom": 63.9, "vibrational_free_energy_meV_per_atom": {"50 K": 64, "100 K": 62, "200 K": 52, "298 K": 34, "600 K": -58, "1000 K": -235}, "vibrational_entropy_J_per_K_mol_atoms": {"50 K": 1.4, "100 K": 5.3, "200 K": 14.0, "298 K": 21.1, "600 K": 36.2, "1000 K": 48.4}, "isochoric_heat_capacity_J_per_K_mol_atoms": {"50 K": 3.0, "100 K": 8.9, "200 K": 16.1, "298 K": 19.5, "600 K": 23.1, "1000 K": 24.2}, "isochoric_specific_heat_at_298_K_J_per_g_K": 0.52, "mean_on_site_force_constant_N_per_m": {"Zn": 161, "Nb": 616, "O": 246, "F": 107}, "rms_displacement_along_one_axis_at_298_K_Å": null, "rms_displacement_along_one_axis_at_0_K_Å": null, "rms_displacement_by_axis_at_298_K_Å": null}, "ground_state": {"method": "r²SCAN", "program": "dft", "energy_above_hull_meV_per_atom": 21, "magnetic_order": "none"}, "notes_on_the_results": {"notes": ["No mode is imaginary at the wavevectors that were calculated. Between them the interpolation dips to 18i cm⁻¹ in a few modes, which is probably its own error. Calculated directly at q = (1/8, 1/8, −1/8), where it gave 15i, the lowest mode is 25 cm⁻¹.", "The zone's boundary is listed only where a wave doubles the cell. The softest mode there has 47% of its kinetic energy on Nb, 24% on Zn and 22% on O, and moves the atoms mostly along b.", "The displacements are unsettled and may be far off, and the sums at 50 to 200 K are less sure than the rest, since they rest on the longest waves, which the interpolation makes too soft.", "The remaining notes are on the crystal's structure and ground state.", "The crystal's relaxation began in space group P-1 with 12 atoms in the primitive cell, and ended within 0.03 Å of the higher symmetry of space group C2/m."]}, "run_times": {"this_property": ["r²SCAN single point, 98 runs: from 10 s (12 atoms, 72 k-points) to 33 s (24 atoms, 36 k-points) on 4 vCPUs (AMD EPYC), summing to 38 min.", "r²SCAN single point, 18 runs (96 atoms, 12 k-points): 37 to 54 s each on 16 vCPUs, summing to 12 min.", "r²SCAN DFPT permittivity and Born charges with their ground state (12 atoms, 60 k-points, further k-points of its own for the field's response): 14 s on 16 vCPUs (AMD EPYC).", "phonopy, phonon spectrum and thermal properties from given force constants (12 atoms): 7 s on 4 vCPUs (AMD EPYC).", "phonopy, phonon density of states from given force constants (12 atoms): 4 s on 4 vCPUs (AMD EPYC).", "phonopy, phonon dispersion from given force constants (12 atoms): 2 s on 4 vCPUs (AMD EPYC).", "Together these used 5.9 vCPU-hours."]}}